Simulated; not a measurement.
{"formula": "Mg(HSeO3)2", "space_group": "P2_1/c", "property": "orbital make-up of the electronic states", "method": {"name": "r²SCAN, with Löwdin's projections of the states", "program": "our DFT code", "known_error": "In our tests on 61 crystals, our DFT code and VASP agreed within 0.05 eV on a centre and 1 point on a share nine times in ten, but another choice of orbitals often changes a share by 10 to 60% of itself, and typically moves a centre by 0.1 eV, or by 0.3 for an early metal's d and 0.7 for a metal's p."}, "notes": ["Our DFT code projects the states on free atoms' orbitals, made orthogonal by Löwdin's method, and our own script averages over energy, so counts and shares are approximate.", "A shell's centre is the mean energy of the middle 80% of its filled states, over all its element's atoms, and its marks are the means around their 10% and 90% points. Its count includes its share of the bonds, so a formally empty shell has one too.", "Energies are from the valence-band top, and states are counted down to −12 eV. A shell may have gaps between its marks, so its centre is a mean and needn't be a level. Weight in a distant band can pull a mark far out, and the centre too.", "The shares of the highest filled and the lowest empty state are means over any states that are degenerate with them. Those within 0.3 eV can differ, since a flatter band nearby can outweigh that state.", "The rest of the states lies in shells that aren't named, such as most elements' outer s, or in no orbital, as between the atoms. Most metals' empty p shells aren't projected on, so their neighbours' counts and shares take in part of that weight.", "These states are calculated without spin–orbit coupling, which would split Se 4p.", "The remaining notes are on the crystal's structure and ground state.", "The gap in r²SCAN is typically 20 to 30% too narrow, by our tests."], "caution": "Some of these results are doubtful; see the notes after them.", "values": {"filled_shells": {"H 1s": {"electrons_per_atom": 0.4, "centre_eV": -6.54, "lower_mark_eV": -11.0, "upper_mark_eV": -2.4}, "Se 4p": {"electrons_per_atom": 2.1, "centre_eV": -4.5, "lower_mark_eV": -7.1, "upper_mark_eV": -1.0}, "O 2p": {"electrons_per_atom": 5.0, "centre_eV": -2.66, "lower_mark_eV": -6.6, "upper_mark_eV": -0.5}}, "shares_within_0.3_eV_of_the_valence_band_top_percent": {"O 2p": 77, "Se 4p": 12, "the rest": 11}, "shares_within_0.3_eV_of_the_conduction_band_bottom_percent": {"Se 4p": 56, "O 2p": 23, "H 1s": 2, "the rest": 19}, "shares_of_the_highest_filled_state_percent": {"O 2p": 76, "Se 4p": 12, "the rest": 12}, "shares_of_the_lowest_empty_state_percent": {"Se 4p": 56, "O 2p": 21, "H 1s": 3, "the rest": 19}}, "structure": {"cell": {"a": 5.575, "b": 5.26, "c": 10.551, "beta": 120.91}, "sites": [["Mg", "2a", 0, 0, 0], ["H", "4e", 0.2965, 0.0394, 0.5273], ["Se", "4e", 0.3226, 0.6825, 0.3349], ["O", "4e", 0.1747, 0.5751, 0.7203], ["O", "4e", 0.2572, 0.7474, 0.4714], ["O", "4e", 0.314, 0.2166, 0.5675]], "relaxed_in": "r²SCAN", "starting_structure": "a measured one from the Crystallography Open Database"}, "ground_state": {"method": "r²SCAN", "program": "our DFT code", "energy_above_hull_meV_per_atom": 0, "magnetic_order": "none"}, "notes_on_the_results": {"notes": ["What a shell has below the lowest energy that is counted, as in the 2s bands of N, O and F, is left out, so its count can be short. That limit may run through a band here, so the marks and centres of H 1s may depend on it."]}, "run_times": {"this_property": ["Our DFT code, r²SCAN single point with density of states (22 atoms, 75 k-points, 660-point k-mesh for the density of states): 24 s on 16 vCPUs (AMD EPYC)."]}}